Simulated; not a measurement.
{"formula": "BaGa2O3S", "space_group": "Imm2", "property": "refractive index and optical absorption", "method": {"name": "r²SCAN by independent particles, moved to HSE06's gap, without excitons, local fields, phonons or spin–orbit coupling", "program": "dft", "known_error": "In our tests on 54 crystals with direct gaps over 1.2 eV, it missed the refractive index measured below the gap by 3% on average, while Abbe numbers were about a quarter too high, and absorption near the edge was often only half the measured."}, "notes": ["The remaining notes are on the crystal's structure and ground state.", "The gap in r²SCAN is typically 20 to 30% too narrow, by our tests."], "values": {"refractive_index_at_long_wavelengths": 1.92, "electronic_permittivity": 3.7, "refractive_index_at_589_nm": 1.97, "refractive_index_at_589_nm_by_polarisation": {"along a": 1.94, "along b": 1.99, "along c": 1.96}, "birefringence_at_long_wavelengths": 0.043, "birefringence_at_589_nm": 0.049, "abbe_number": 31, "onset_of_direct_absorption_at_1_per_μm_eV": 4.48, "onset_above_band_gap_eV": 0.1, "onset_of_direct_absorption_at_10_per_μm_eV": 5.26, "direct_absorption_at_589_nm_per_μm": 0, "efficiency_of_an_ideal_solar_cell_0.5_μm_thick_by_direct_absorption_percent": 0.0}, "structure": {"cell": {"a": 8.958, "b": 9.914, "c": 5.508}, "sites": [["Ba", "2a", 0, 0, 0], ["Ba", "2b", 0, 0.5, 0.3277], ["Ga", "8e", 0.195, 0.1878, 0.488], ["O", "4d", 0, 0.2013, 0.388], ["O", "8e", 0.2178, 0.1717, 0.8188], ["S", "4c", 0.3041, 0, 0.3302]], "relaxed_in": "r²SCAN", "starting_structure": "a calculated one, made by putting other elements into a structure from the Materials Project or the Crystallography Open Database and relaxing it with the learned potential PET-OMat"}, "ground_state": {"method": "r²SCAN", "program": "dft", "energy_above_hull_meV_per_atom": 14, "magnetic_order": "none"}, "notes_on_the_results": {"notes": ["Every transition is moved up by 0.77 eV, which makes the least direct gap 4.38 eV, as in HSE06. That is also its band gap.", "The transition across r²SCAN's least direct gap, at Γ, is allowed: its Kane energy 2|p|²/m is 1.8 eV, as a mean over polarisations (5.5 along a, 0.00 along b and 0.00 along c).", "Some polarisation reaches 1 per μm at 4.39 eV, and at 4.61 eV all of them do, a spread of 0.22 eV. By axis, it is first reached at 4.39 eV along a, 4.61 eV along b and 4.57 eV along c.", "Up to 11 eV, the mean ε₂, smoothed, has a peak of 5.1 at 8.6 eV.", "The onsets share the error of HSE06's gap. In our tests on crystals other than halides to which it gave 4 to 6 eV, HSE06 missed 14 measured band gaps by 0.4 eV on average, nearly always too narrow, and 28 edges of absorption by as much, either way."]}, "run_times": {"this_property": ["HSE06 single point with band energies (14 atoms, 32 k-points, bands at 2 k-points): 42 s on 16 vCPUs (AMD EPYC).", "r²SCAN single point with independent-particle optics, 2 runs (14 atoms, 75 k-points): 32 s (1 k-point for the optics, 38 empty bands) and 8.5 min (60 empty bands) on 4 vCPUs (AMD EPYC).", "Together these used 47 vCPU-minutes."]}}